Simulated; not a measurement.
{"formula": "C12H12O3S", "space_group": "P-1", "property": "electric field gradients and quadrupole couplings", "method": {"name": "r²SCAN+rVV10", "program": "dft", "known_error": "In our tests on 74 crystals, 83 quadrupole couplings of various elements lay typically 10% from the measured ones, and within 25% four times in five, though small ones can be far off."}, "notes": ["The gradients are for atoms at rest. Vzz is the tensor's principal value of largest size. A coupling is the size of eQVzz/h, for the isotope's tabulated quadrupole moment Q (Stone, IAEA, INDC(NDS)-0833, 2021). A site's number counts its element's sites in the structure's order.", "Our tests had no ²H. Where water or a CH₃, NH₃ or NH₄ group turns, a measured coupling is an average, and can be far smaller.", "The remaining notes are on the crystal's structure and ground state.", "In a crystal of molecules, the gap in r²SCAN+rVV10 was typically 35 to 45% narrower than by G₀W₀ in our tests."], "caution": "Some of these results are doubtful; see the notes after them.", "values": {"sites": {"C1": {"Vzz_1e21_V_per_m2": -1.1, "asymmetry": 0.91}, "C2": {"Vzz_1e21_V_per_m2": 2.28, "asymmetry": 0.09}, "C3": {"Vzz_1e21_V_per_m2": 2.05, "asymmetry": 0.7}, "C4": {"Vzz_1e21_V_per_m2": 2.2, "asymmetry": 0.37}, "C5": {"Vzz_1e21_V_per_m2": 2.3, "asymmetry": 0.11}, "C6": {"Vzz_1e21_V_per_m2": 1.36, "asymmetry": 0.65}, "C7": {"Vzz_1e21_V_per_m2": -3.48, "asymmetry": 0.63}, "C8": {"Vzz_1e21_V_per_m2": 2.46, "asymmetry": 0.18}, "C9": {"Vzz_1e21_V_per_m2": -3.63, "asymmetry": 0.49}, "C10": {"Vzz_1e21_V_per_m2": 4.24, "asymmetry": 0.78}, "C11": {"Vzz_1e21_V_per_m2": 1.04, "asymmetry": 0.33}, "C12": {"Vzz_1e21_V_per_m2": 2.52, "asymmetry": 0.07}, "H1": {"Vzz_1e21_V_per_m2": 2.75, "asymmetry": 0.05, "isotope": "2H", "quadrupole_coupling_size_MHz": 0.19, "highest_NQR_line_MHz": 0.145}, "H2": {"Vzz_1e21_V_per_m2": 2.67, "asymmetry": 0.02, "isotope": "2H", "quadrupole_coupling_size_MHz": 0.185, "highest_NQR_line_MHz": 0.14}, "H3": {"Vzz_1e21_V_per_m2": 2.8, "asymmetry": 0.07, "isotope": "2H", "quadrupole_coupling_size_MHz": 0.193, "highest_NQR_line_MHz": 0.149}, "H4": {"Vzz_1e21_V_per_m2": 2.74, "asymmetry": 0.03, "isotope": "2H", "quadrupole_coupling_size_MHz": 0.189, "highest_NQR_line_MHz": 0.143}, "H5": {"Vzz_1e21_V_per_m2": 2.89, "asymmetry": 0.08, "isotope": "2H", "quadrupole_coupling_size_MHz": 0.2, "highest_NQR_line_MHz": 0.154}, "H6": {"Vzz_1e21_V_per_m2": 2.86, "asymmetry": 0.07, "isotope": "2H", "quadrupole_coupling_size_MHz": 0.197, "highest_NQR_line_MHz": 0.151}, "H7": {"Vzz_1e21_V_per_m2": 2.79, "asymmetry": 0.03, "isotope": "2H", "quadrupole_coupling_size_MHz": 0.193, "highest_NQR_line_MHz": 0.146}, "H8": {"Vzz_1e21_V_per_m2": 2.82, "asymmetry": 0.04, "isotope": "2H", "quadrupole_coupling_size_MHz": 0.195, "highest_NQR_line_MHz": 0.148}, "H9": {"Vzz_1e21_V_per_m2": 2.81, "asymmetry": 0.03, "isotope": "2H", "quadrupole_coupling_size_MHz": 0.194, "highest_NQR_line_MHz": 0.147}, "H10": {"Vzz_1e21_V_per_m2": 2.77, "asymmetry": 0.03, "isotope": "2H", "quadrupole_coupling_size_MHz": 0.191, "highest_NQR_line_MHz": 0.145}, "H11": {"Vzz_1e21_V_per_m2": 2.82, "asymmetry": 0.03, "isotope": "2H", "quadrupole_coupling_size_MHz": 0.195, "highest_NQR_line_MHz": 0.147}, "H12": {"Vzz_1e21_V_per_m2": 2.28, "asymmetry": 0.16, "isotope": "2H", "quadrupole_coupling_size_MHz": 0.157, "highest_NQR_line_MHz": 0.124}, "O1": {"Vzz_1e21_V_per_m2": 14.2, "asymmetry": 0.37, "Vzz_axis": "at 37° to its shortest bond (to C)", "isotope": "17O", "quadrupole_coupling_size_MHz": 8.78, "highest_NQR_line_MHz": 2.57}, "O2": {"Vzz_1e21_V_per_m2": -13.6, "asymmetry": 0.33, "Vzz_axis": "at 87° to its shortest bond (to C)", "isotope": "17O", "quadrupole_coupling_size_MHz": 8.39, "highest_NQR_line_MHz": 2.46}, "O3": {"Vzz_1e21_V_per_m2": 12.1, "asymmetry": 0.16, "Vzz_axis": "at 47° to the line to its nearest atom, an H", "isotope": "17O", "quadrupole_coupling_size_MHz": 7.5, "highest_NQR_line_MHz": 2.24}, "S": {"Vzz_1e21_V_per_m2": -26.9, "asymmetry": 0.63, "isotope": "33S", "quadrupole_coupling_size_MHz": 45.1, "highest_NQR_line_MHz": 24.0}}}, "structure": {"cell": {"a": 6.915, "b": 8.131, "c": 9.734, "alpha": 80.63, "beta": 85.13, "gamma": 85.72}, "sites": [["C", "2i", 0.1234, 0.2905, 0.4299], ["C", "2i", 0.1655, 0.2475, 0.1802], ["C", "2i", 0.1672, 0.1782, 0.321], ["C", "2i", 0.2052, 0.1423, 0.0803], ["C", "2i", 0.206, 0.0061, 0.3608], ["C", "2i", 0.2179, 0.163, 0.9301], ["C", "2i", 0.2447, 0.9712, 0.1244], ["C", "2i", 0.2439, 0.8987, 0.2626], ["C", "2i", 0.2654, 0.0082, 0.895], ["C", "2i", 0.2937, 0.3818, 0.4566], ["C", "2i", 0.3029, 0.9485, 0.7601], ["C", "2i", 0.3503, 0.4782, 0.842], ["H", "2i", 0.0066, 0.3842, 0.4021], ["H", "2i", 0.0768, 0.2179, 0.5307], ["H", "2i", 0.1293, 0.3801, 0.1497], ["H", "2i", 0.1816, 0.8797, 0.7387], ["H", "2i", 0.207, 0.9556, 0.471], ["H", "2i", 0.2698, 0.7654, 0.2934], ["H", "2i", 0.3234, 0.0543, 0.677], ["H", "2i", 0.3409, 0.5868, 0.7604], ["H", "2i", 0.3226, 0.5197, 0.9432], ["H", "2i", 0.4344, 0.8654, 0.7605], ["H", "2i", 0.4944, 0.4148, 0.8336], ["H", "2i", 0.4435, 0.6396, 0.4987], ["O", "2i", 0.28, 0.8894, 0.012], ["O", "2i", 0.2807, 0.5331, 0.4601], ["O", "2i", 0.4548, 0.2885, 0.4774], ["S", "2i", 0.1662, 0.3428, 0.8119]], "relaxed_in": "r²SCAN+rVV10", "starting_structure": "a measured one from the Crystallography Open Database"}, "ground_state": {"method": "r²SCAN+rVV10", "program": "dft", "energy_above_hull_meV_per_atom": 165, "magnetic_order": "none"}, "notes_on_the_results": {"notes": ["By Löwdin's projections, O1's p orbital along the axis of Vzz holds 1.28 electrons, and the two across it 1.68 each on average; O2's p orbital along the axis of Vzz holds 1.81 electrons, and the two across it 1.49 each on average; O3's p orbital along the axis of Vzz holds 1.37 electrons, and the two across it 1.73 each on average. These counts move charge from anions to cations, so they compare only between sites with like neighbours, and to about 0.03 electron. In our tests such counts followed large changes of a gradient, but not always those of about 10%.", "Where the asymmetry is near 1, Vzz's sign and axis say little.", "The remaining notes are on the crystal's structure and ground state.", "Its volume ends 5% smaller than in the measured structure from which it began. The calculation leaves out thermal and zero-point expansion."]}, "run_times": {"this_property": ["r²SCAN+rVV10 single point with electric field gradients (56 atoms, 90 k-points): 17 s on 16 vCPUs (AMD EPYC).", "r²SCAN+rVV10 single point (56 atoms, 90 k-points): 68 s on 16 vCPUs (Intel Xeon).", "Together these used 23 vCPU-minutes."]}}